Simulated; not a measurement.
{"formula": "Al2PuCl8", "space_group": "C2/c", "property": "effective masses", "method": {"name": "r²SCAN+rVV10 without spin–orbit coupling or phonons, as the bare bands' conductivity masses, averaged over each edge's carriers at 300 K", "program": "The DFT code and BoltzTraP2 26.3.1"}, "notes": ["A carrier's mass is the harmonic mean over directions.", "The distance to the next band is the least at one k-point, among the states within 0.1 eV of the edge.", "A density-of-states mass is that of one band with both spins which would hold as many carriers.", "The moments are held in their order, which a real crystal may have lost at 300 K. Another order, even of nearly the same energy, can halve or double a heavy mass.", "Values are capped at 50 mₑ. A heavier mass is only rough, and the interpolation's noise can make it far too light.", "In reality an actinide's 5f bands are much changed by spin–orbit coupling and by correlation, which are left out, so the figures for any edge that is made of them are only a rough guide.", "Coordinates of k are in the reciprocal axes of the conventional cell.", "The remaining notes are on the crystal's structure and ground state.", "A partly filled 5f shell has several states in r²SCAN, and a calculation can end in one that is up to 0.1 eV per atom above the lowest, with another gap and another ranking of the magnetic orders.", "r²SCAN puts the filled 5f levels of plutonium too high and the empty ones too low, so the real gap may be much wider than r²SCAN's, as it was by 1.5 to 2 eV in our tests of three dioxides.", "The ground state's two gaps alone don't show whether spin–orbit coupling has inverted the bands.", "With spin–orbit coupling a gap in r²SCAN+rVV10 is usually too narrow, unless the bands are inverted, so it needn't be nearer the real one than the gap without.", "r²SCAN+rVV10 can choose the wrong magnetic order, or give one to a crystal that really has none."], "caution": "Some of these results are doubtful; see the notes after them.", "values": {"electron_mass_mₑ": "over 50", "electron_masses_by_direction_mₑ": {"at 5° from c": "over 50", "at 5° from the normal to the bc plane": "over 50", "along b": "over 50"}, "electron_density_of_states_mass_mₑ": 19, "effective_density_of_conduction_states_at_300_K_per_cm3": 2e+21, "conduction_bottom_at": "zone-boundary point k = (1, 0, 0)", "distance_to_the_next_conduction_band_of_its_spin_eV": 0.0, "distance_to_the_conduction_bottom_of_the_other_spin_eV": 0.63, "hole_mass_mₑ": "over 50", "hole_masses_by_direction_mₑ": {"at 3° from c": 31, "at 3° from the normal to the bc plane": "over 50", "along b": "over 50"}, "hole_density_of_states_mass_mₑ": 13, "effective_density_of_valence_states_at_300_K_per_cm3": 1.2e+21, "valence_top_at": "zone-boundary point k = (1, 0, 0)", "distance_to_the_next_valence_band_of_its_spin_eV": 0.0, "distance_to_the_valence_top_of_the_other_spin_eV": "over 3"}, "structure": {"cell": {"a": 16.096, "b": 9.225, "c": 10.463, "beta": 129.39}, "sites": [["Al", "8f", 0.0965, 0.2667, 0.055], ["Pu", "4e", 0, 0.0364, 0.25], ["Cl", "8f", 0.0649, 0.1705, 0.6005], ["Cl", "8f", 0.1074, 0.4747, -0.012], ["Cl", "8f", 0.1467, 0.2535, 0.3011], ["Cl", "8f", 0.1882, 0.1095, 1.0363]], "relaxed_in": "r²SCAN+rVV10", "starting_structure": "a calculated one from the Alexandria database"}, "ground_state": {"method": "r²SCAN+rVV10", "program": "dft", "energy_above_hull_meV_per_atom": 82, "magnetic_order": "ferromagnetic", "kind_of_order_is_decided_in_this_method": false}, "notes_on_the_results": {"notes": ["Electrons, whose edge lies at the zone-boundary point k = (1, 0, 0): 190 mₑ at 5° from c, 300 at 5° from the normal to the bc plane and 600 along b, with a harmonic mean of 290. Their density-of-states mass, that of one band with both spins which would hold as many carriers as all their valleys do, is 18.8 mₑ. At the edge's own wavevector, the next band of its spin lies 0.03 eV higher. Among the states within 0.1 eV of the edge, that vertical distance falls to zero. The other spin's edge lies about 0.63 eV higher.", "Holes, whose edge lies at the zone-boundary point k = (1, 0, 0): 31.0 mₑ at 3° from c, 130 at 3° from the normal to the bc plane and 280 along b, with a harmonic mean of 68. Their density-of-states mass, that of one band with both spins which would hold as many carriers as all their valleys do, is 13.0 mₑ. At the edge's own wavevector, the next band of its spin lies 0.07 eV lower. Among the states within 0.1 eV of the edge, that vertical distance falls to zero. The other spin's edge lies about 4.50 eV lower.", "HSE06 puts the conduction bottom at Γ, so the electrons' masses may differ from these.", "The gap of these bands, 0.72 eV, is well under HSE06's, 2.40, so their edges may be other states than the real ones, or have other shapes.", "A check of the slopes at some points suggests that the interpolation makes the electrons about 9% too light.", "The remaining notes are on the crystal's structure and ground state.", "The ground state's moments on plutonium are the spins alone, without the orbital moments that spin–orbit coupling brings. The real moments on plutonium, and their order, may be quite different, or they may vanish.", "The magnetic order is undecided, since the lowest states are too close to rank with confidence."], "on_the_method": {"known_error": "We have no test on magnets or on bands as narrow as its electrons' and holes', whose masses depend strongly on the functional, and whose real carriers often hop as small polarons."}}, "run_times": {"this_property": ["r²SCAN+rVV10 single point with band energies, 5 runs (22 atoms, 4×4×4 k-mesh, spin-polarised): from 3.0 min (bands at 32 k-points) to 8.7 min (bands at 320 k-points) on 16 vCPUs, summing to 26 min.", "BoltzTraP2, band interpolation and Boltzmann transport (22 atoms, 9 bands, 49 irreducible k-points): 4 s on 4 vCPUs (AMD EPYC).", "Together these used 6.8 vCPU-hours."]}}